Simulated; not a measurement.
{"material": "amorphous Ga₀.₉Hf₀.₁O₁.₅₅ on Ge₇Sn", "family": "amorphous insulators on silicon, germanium and other cubic channels", "design": {"channel": "Ge7Sn", "host": "Ga", "guest": "Hf", "share": 0.1, "nitrogen": 0}, "what": "band alignment of amorphous Ga₀.₉Hf₀.₁O₁.₅₅ and Ge₇Sn(001), as the mean of 10 stacks", "method": "A stack is periodic, with two abrupt interfaces on Ge₇Sn(001), and has no native oxide, interlayer, hydrogen or fixed charge. The insulator has just enough extra anions to take the electrons of the faces' cut bonds. The channel is an unstrained, ordered cell of eight atoms, and not a random alloy. The insulator was melted and quenched between the faces by the learned potential PET-MAD, with every mass set to 25 u, under restraints that keep the channel whole, its back bonds free of anions, the anions apart and the film unpolarised. Then r²SCAN relaxed it for up to about eight steps at one k-point, with the channel's inner planes held, and lined up the two sides by the potentials at their atoms. The insulator's edges are medians over 6 cells of the glass alone, which PET-MAD quenched and r²SCAN relaxed. They are from PBE0 with 1/ε∞ of exact exchange, in one snapshot of PET-MAD's zero-point and 300 K vibrations. The channel's edges are HSE06's at r²SCAN's lattice, with the valence edge raised as spin–orbit coupling raises r²SCAN's. The code is our DFT code, but for the channel's lattice and spin–orbit shift and the glass's ε∞, which are VASP's. The optical permittivity is from r²SCAN in VASP.", "check_against_measurements": {"summary": "This method failed its check, against internal photoemission from one group on 12 channels and photoemission from seven groups on silicon. Between channels, a change in the insulator's conduction edge over the channel's valence edge was 0.68 eV off (root mean square), where 0.5 was allowed and predicting no change gives 0.70. A change of insulator was 0.69 eV off for electrons, against 0.64, and 0.87 for holes, against 0.92. Without silica, both were about twice as far off as predicting no change. Against internal photoemission, the conduction edges of insulators other than silica lay 0.5 eV too low on silicon, on average, and 0.5 eV too high on germanium. Barriers for holes were 0.7 eV too high on average, and Al₂O₃'s and HfO₂'s on silicon 0.9 to 2.3 eV too high. Nine of the alloy channels weren't compared, SiGe among them. The channel's gap, which the barrier for electrons subtracts, is unchecked, as are the density, the permittivity and the bonds.", "properties": {}}, "caveats": ["The potential feels no long-range field, and it sets where the ions near the interface end up, and so the interface's dipole. Melting eight pairs again in r²SCAN moved their mean barriers by up to 0.7 eV, and the standard errors leave that out.", "A stack has a gap if r²SCAN gives it over 0.3 eV at its one k-point. The others are averaged in, and the mean is unsound if they are the majority.", "By our own rule, a cell is partly crystallised if its cations' strongest Bragg peak is over half a perfect crystal's. Glassy ones have 0.15 to 0.4 of it, and some lie between.", "The hybrid's gaps of these glasses can miss those of real films by about 2 eV either way. Silica's is 9.9 eV against a measured 8.9 (Afanas'ev and Stesmans, 2000)."], "caution": "Some of these results are doubtful; see the notes after them.", "percent_of_stacks_with_a_gap": 60.0, "channel_gap_ev": 0.019, "values": {"electron_barrier_ev": 0.697, "hole_barrier_ev": 4.155, "insulator_gap_ev": 4.871, "density_g_cm3": 5.548, "optical_permittivity": 3.504}, "standard_errors_of_sampling": {"electron_barrier_ev": 0.1, "hole_barrier_ev": 0.101, "insulator_gap_ev": 0.115, "density_g_cm3": 0.058, "optical_permittivity": 0.046}, "standard_deviation_between_stacks_ev": 0.247, "with_the_glass_edges_from": {"r2scan": {"electron_barrier_ev": -0.009, "hole_barrier_ev": 2.935}, "hse06": {"electron_barrier_ev": 0.351, "hole_barrier_ev": 3.707}, "dielectric_dependent_pbe0_at_rest": {"electron_barrier_ev": 0.819, "hole_barrier_ev": 4.363}}, "partly_crystallised_but_counted_with_the_rest": {"stacks": "0 of 10", "cells_of_the_glass": "0 of 6"}, "definitions": "The barrier for holes is the channel's valence edge less the insulator's, and that for electrons is the insulator's conduction edge less the channel's. By our own rule, the glass's valence edge passes over one filled level for every 20 anions, which in oxides usually puts it 0.2 to 0.7 eV under the highest, and with nitrogen can put it further. Its conduction edge passes over up to as many empty levels that are spread over fewer than ten atoms.", "notes_on_the_results": {"caveats": ["The channel has next to no gap in this calculation, and any that the real one has would lower the barrier for electrons."]}, "run_times": ["r²SCAN and HSE06 on the channel's crystal in our DFT code (8 atoms): 55 s on 16 vCPUs (Intel Xeon).", "melt, quench and vibrations of the glass with PET-MAD, 6 runs (120 atoms): 2,593 to 2,874 s each on 4 vCPUs (AMD EPYC).", "r²SCAN relaxation of the glass in our DFT code, 6 runs (120 atoms): 208 to 909 s each on 16 vCPUs (AMD EPYC, Intel Xeon).", "levels of the glass in our DFT code, once with HSE06 and twice with dielectric-dependent PBE0, 6 runs (120 atoms): 415 to 1,217 s each on 16 vCPUs (AMD EPYC, Intel Xeon).", "melt and quench of the insulator on the channel with PET-MAD, 10 runs (257 atoms): 720 to 2,070 s each on 16 vCPUs (AMD EPYC, Intel Xeon).", "r²SCAN relaxation of the stack in our DFT code, 10 runs (257 atoms): 458 to 1,048 s each on 16 vCPUs (AMD EPYC, Intel Xeon)."]}